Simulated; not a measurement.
{"formula": "Ta3Pt4", "space_group": "I4/mmm", "property": "electric field gradients and quadrupole couplings", "method": {"name": "r²SCAN", "program": "dft", "known_error": "These runs use's own PAW data, which differ from the ground state's."}, "notes": ["The gradients are for atoms at rest. Vzz is the tensor's principal value of largest size. A coupling is the size of eQVzz/h, for the isotope's tabulated quadrupole moment Q (Stone, IAEA, INDC(NDS)-0833, 2021). A site's number counts its element's sites in the structure's order.", "Spin–orbit coupling is left out, which can move the gradients at and beside Ta and Pt. In our tests it moved some heavy elements' by next to nothing, and Bi's in Bi₂Se₃ by over half."], "caution": "Some of these results are doubtful; see the notes after them.", "values": {"sites": {"Ta1": {"Vzz_1e21_V_per_m2": -3.49, "asymmetry": 0.0, "isotope": "181Ta", "quadrupole_coupling_size_MHz": 268, "highest_NQR_line_MHz": 57.4}, "Ta2": {"Vzz_1e21_V_per_m2": 1.63, "asymmetry": 0.0, "isotope": "181Ta", "quadrupole_coupling_size_MHz": 125, "highest_NQR_line_MHz": 26.8}, "Pt1": {"Vzz_1e21_V_per_m2": -17.7, "asymmetry": 0.0, "Vzz_axis": "along c (towards a neighbouring Ta)"}, "Pt2": {"Vzz_1e21_V_per_m2": -17.6, "asymmetry": 0.0, "Vzz_axis": "along c (along its bonds to Pt and Ta)"}}}, "structure": {"cell": {"a": 3.365, "c": 20.364}, "sites": [["Ta", "2a", 0, 0, 0], ["Ta", "4e", 0, 0, 0.2936], ["Pt", "4e", 0, 0, 0.1439], ["Pt", "4e", 0, 0, 0.4326]], "relaxed_in": "r²SCAN", "starting_structure": "a calculated one from the Alexandria database"}, "ground_state": {"method": "r²SCAN", "program": "dft", "energy_above_hull_meV_per_atom": 11, "magnetic_order": "none"}, "notes_on_the_results": {"notes": ["By Löwdin's projections in the DFT code, Pt1's d orbitals hold 8.87 electrons, and dxy + dx²−y² − (dxz + dyz)/2 − dz² is +0.06, with z along the axis of Vzz; Pt2's d orbitals hold 8.92 electrons, and dxy + dx²−y² − (dxz + dyz)/2 − dz² is +0.03, with z along the axis of Vzz. These counts move charge from anions to cations, so they compare only between sites with like neighbours, and to about 0.03 electron. A positive imbalance makes Vzz more positive, but uneven p orbitals, which aren't counted, often outweigh it.", "The gradient at Pt1 and Pt2 is what is left of large parts that cancel.", "At Ta1 and Ta2, a coarser mesh of k-points may change the gradient by up to a quarter, or by 0.04 × 10²¹ V/m² where it is small.", "We haven't compared a gradient at Pt1 and Pt2 with measurement, so the known error doesn't cover it."]}, "run_times": {"this_property": ["r²SCAN single point with electric field gradients (7 atoms, 3,456 k-points): 2.2 min on 4 vCPUs (Intel Xeon).", "r²SCAN single point with electric field gradients on a coarser k-mesh as a check (7 atoms, 1,600 k-points): 77 s on 4 vCPUs (Intel Xeon).", "r²SCAN single point (7 atoms, 1,125 k-points): 18 s on 4 vCPUs (AMD EPYC).", "Together these used 15 vCPU-minutes."]}}